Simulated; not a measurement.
{"formula": "Sr5RhAg2", "space_group": "C2/c", "property": "plasma frequency and Fermi velocity", "method": {"name": "r²SCAN", "program": "The DFT code and BoltzTraP2 26.3.1", "known_error": "In our tests on 28 metals, its plasma frequencies missed the measured ones by 13% in the median and were mostly too high, most of all in the magnets Fe and FeSn, at 1.7 and 2.6 times the measured."}, "notes": ["BoltzTraP2 interpolated the bands from 2158 irreducible k-points. The sums over the Fermi surface are at 300 K, without spin–orbit coupling. The plasma frequency is Drude's, unscreened. All electrons are taken to have one mean free path λ, which isn't calculated. Correlations that make electrons heavier are left out."], "values": {"plasma_frequency_eV": 1.97, "rms_fermi_velocity_1e5_m_per_s": 2.94, "resistivity_times_mean_free_path_1e-16_ohm_m2": 39.9, "lowest_plasma_frequency_eV": 1.66, "highest_plasma_frequency_eV": 2.12, "resistivity_times_mean_free_path_along_best_axis_1e-16_ohm_m2": 34.1, "resistivity_times_mean_free_path_along_worst_axis_1e-16_ohm_m2": 53.4}, "structure": {"cell": {"a": 18.26, "b": 7.481, "c": 8.414, "beta": 97.18}, "sites": [["Sr", "4e", 0, 0.0802, 0.25], ["Sr", "8f", 0.0979, 0.3858, 0.9243], ["Sr", "8f", 0.2189, 0.0766, 0.3064], ["Rh", "4c", 0.25, 0.25, 0], ["Ag", "8f", 0.1023, 0.2037, 0.5728]], "relaxed_in": "r²SCAN", "starting_structure": "a calculated one from the Alexandria database"}, "ground_state": {"method": "r²SCAN", "program": "dft", "energy_above_hull_meV_per_atom": 48, "magnetic_order": "none"}, "notes_on_the_results": {"notes": ["The plasma frequency is 2.12 eV at 30° from [10−1], 2.10 along b and 1.66 at 11° from [101], with a root mean square of 1.97. On their own k-mesh, these sums have 0.61 states per eV and atom at the Fermi level.", "The resistivity times λ is 34.1 × 10⁻¹⁶ Ω m² at 28° from [10−1], 37.0 along b and 53.4 at 13° from [101], with a harmonic mean of 39.9."]}, "run_times": {"this_property": ["r²SCAN single point with band energies, 11 runs (16 atoms, 100 k-points): from 27 s (bands at 112 k-points) to 3.0 min (bands at 720 k-points) on 16 vCPUs, summing to 12 min.", "BoltzTraP2, band interpolation and Boltzmann transport, 5 runs (16 atoms): from 3 s (8 bands, 50 irreducible k-points) to 32 s (9 bands, 2,158 irreducible k-points) on 4 vCPUs (AMD EPYC), summing to 46 s.", "Together these used 3.4 vCPU-hours."]}}